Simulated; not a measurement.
{"formula": "Ta3Se4", "space_group": "P6_3/m", "property": "Bader charges", "method": {"name": "r²SCAN, with Bader's analysis of the density", "program": "our DFT code", "known_error": "In our tests on over 100 crystals, our DFT code's and VASP's mean charges of an element differed by 0.01 e in the median, and by about 0.3 e at most, in perchlorates, where our DFT code's match a calculation with all the electrons."}, "notes": ["Sites are numbered by element in the order of the structure's list, and are given only where an element's atoms differ by 0.05 e or more.", "A Bader charge is not an oxidation state: in a salt it's usually smaller, and in an alloy it also counts how the atoms share the space.", "Our own script averages the atoms' charges, and gives any maximum of the density on a bond between two like atoms of a non-metal or metalloid to those atoms.", "Electrons between the atoms, as in an electride, count as an atom's unless the density has a maximum there.", "The values leave out spin–orbit coupling."], "values": {"mean_charges_e": {"Ta": 1.27, "Se": -0.96}, "charges_of_unlike_sites_e": {"Se1": -1.16, "Se2": -0.89}, "mean_basin_volumes_Å3": {"Ta": 14.5, "Se": 25.4}}, "structure": {"cell": {"a": 10.112, "c": 3.435}, "sites": [["Ta", "6h", 0.4865, 0.1038, 0.25], ["Se", "2c", "1/3", "2/3", 0.25], ["Se", "6h", 0.3415, 0.2779, 0.25]], "relaxed_in": "r²SCAN", "starting_structure": "a calculated one, made by putting other elements into a structure from the Materials Project or the Crystallography Open Database and relaxing it with the learned potential PET-OMat"}, "ground_state": {"method": "r²SCAN", "program": "our DFT code", "energy_above_hull_meV_per_atom": 0, "magnetic_order": "none"}, "notes_on_the_results": {"notes": ["The basins leave out 5% of the cell, where the density is under 0.001 electrons per bohr³."]}, "run_times": {"this_property": ["Our DFT code, r²SCAN single point with Bader charges (14 atoms, 350 k-points): 15 s on 16 vCPUs (AMD EPYC)."]}}